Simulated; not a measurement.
{"formula": "CaMg3SiN4", "space_group": "I4_1/a", "property": "point defect", "of": {"defect": "interstitial H"}, "method": {"name": "HSE06 supercell at one k-point, with the atoms held where r²SCAN left them after a search in PBEsol, and corrected for its size", "program": "VASP 6.6.1, with our DFT code for the band gap and the permittivities, and pydefect 0.10.1 for the correction", "known_error": "Hydrogen's levels were 0.09 eV from measured ones on average in eight semiconductors, though in wide gaps it came out deep where a shallow state is also seen."}, "notes": ["Charges from +1 to −1 were calculated, in a supercell of 72 atoms whose images lie 10.5 Å apart. There, at one mean-value k-point, away from Γ, VASP relaxed eleven defect structures with PBEsol, and then, with r²SCAN, the best at each charge that the defect held. A relaxation stops, often at its first step in the second functional, once it is predicted to gain under 4 meV more in the first or 8 meV in the second, and that gain is counted. One that runs out of steps may have up to 50 meV left. The size correction (after Kumagai and Oba) uses a static permittivity of 12.6 to 15.0 by axis.", "Only its likeliest places were calculated, so a lower one may have been missed. Only the nearest neighbours are listed, so longer bonds may be left out.", "The remaining notes are on the crystal's structure and ground state.", "The gap in r²SCAN is typically 20 to 30% too narrow, by our tests."], "caution": "Some of these results are doubtful; see the notes after them.", "structure": {"origin_choice": 2, "cell": {"a": 11.376, "c": 13.413}, "sites": [["Ca", "16f", 0.2255, 0.0148, 0.4037], ["Mg", "16f", 0.0067, 0.3841, 0.3221], ["Mg", "16f", 0.0155, 0.0886, 0.0605], ["Mg", "16f", 0.0294, 0.094, 0.5612], ["Si", "16f", 0.0399, 0.0693, 0.8032], ["N", "16f", 0.0398, 0.3992, 0.9137], ["N", "16f", 0.0539, 0.4289, 0.699], ["N", "16f", 0.0877, 0.4226, 0.1843], ["N", "16f", 0.0992, 0.42, 0.4537]], "relaxed_in": "r²SCAN", "starting_structure": "a measured one from the Crystallography Open Database"}, "values": {"host_band_gap_eV": 3.7, "stable_charges": [1, -1], "transition_levels": [{"charges": "+1/-1", "above_valence_band_eV": 2.3, "below_conduction_band_eV": 1.4}]}, "ground_state": {"method": "r²SCAN", "program": "our DFT code", "energy_above_hull_meV_per_atom": 0, "magnetic_order": "none"}, "notes_on_the_results": {"notes": ["VASP then ran HSE06 on four of the defect's structures and on the perfect cell, with the atoms held. Those are the states that were stable in r²SCAN or might become so, and the hybrid hasn't tested any other charge. The valence-band top is the perfect cell's highest level, moved by r²SCAN's step from its k-point to the true top, and the gap of 3.7 eV is HSE06's by our DFT code.", "As the Fermi level rises through the gap, the defect's charge goes from +1 to −1. (+1/−1) lies 2.30 eV above the valence-band top and 1.40 eV below the conduction-band bottom. It takes more than one electron at once (negative U), and there the charge 0 lies 1.35 eV higher.", "Counting from the valence-band top, the study from r²SCAN's energies, in the same gap, has (+1/−1) at 2.26 eV.", "At a charge of +1, it has 1 N at 1.04 Å. At a charge of −1, it has 4 Mg at 1.90 Å.", "HSE06 often makes so wide a gap too narrow, by a few tenths of an eV or, in the widest, by over 2 eV, so levels may lie further from one edge or both than is given, and one just inside the true gap may be missed."]}, "run_times": {"this_property": ["Our DFT code, r²SCAN single point (72 atoms, 16 k-points): 9 s on 16 vCPUs (AMD EPYC).", "Our DFT code, HSE06 single point with band energies (72 atoms, 2×2×2 k-mesh, bands at 1 k-point): 2.9 min on 32 vCPUs (AMD EPYC).", "Our DFT code, r²SCAN single point with band energies (72 atoms, 3×3×3 k-mesh, bands at 4 k-points): 15 s on 16 vCPUs (AMD EPYC).", "Our DFT code, r²SCAN DFPT Γ-point phonons, permittivity and Born charges with their ground state (72 atoms, 16 k-points, further k-points of its own for the field's response): 6.1 min on 16 vCPUs (AMD EPYC).", "pydefect, finite-size charge corrections, 18 runs: 2 to 3 s each on 4 vCPUs, summing to 39 s.", "Its runs, timed or not, include those on the perfect crystal, and the semilocal search for the defect's structures."]}}